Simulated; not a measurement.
{"formula": "LaRh3Si2", "space_group": "Imma", "property": "dilute substitutional solute", "of": {"solute": "Ta"}, "method": {"name": "r²SCAN supercell, relaxed in a fixed cell and corrected for its strain", "program": "our DFT code", "known_error": "In pure non-magnetic metals, plain r²SCAN missed 22 measured heats of solution by 0.13 eV on average and up to 0.5, 32 changes of volume by 0.6 Å³ and up to 3.8, with transition metals' the worst, and 18 bindings with a vacancy by 0.07 eV and up to 0.2, and all three heats at saturation were 0.3 to 0.7 eV too high; no compound was checked."}, "notes": ["One atom of Ta took the place of one of Si or La or Rh in a supercell of 60 atoms that repeats every 9.8 Å, and the atoms were relaxed in the fixed cell. Each of four unlike sites was calculated.", "An element's sites are numbered in the order in which the structure lists them."], "values": {"replaces": "Si", "heat_of_solution_from_its_element_eV": 0.15, "chemical_potential_of_the_replaced_atom_for_that_heat_from_its_element_eV": -2.19, "heat_of_solution_at_saturation_eV": 1.0, "change_of_volume_Å3_per_solute_atom": 9.0}, "structure": {"cell": {"a": 7.143, "b": 9.804, "c": 5.628}, "sites": [["La", "4e", 0, 0.25, 0.7096], ["Rh", "4c", 0.25, 0.25, 0.25], ["Rh", "8f", 0.2837, 0, 0], ["Si", "8h", 0, 0.0776, 0.1975]], "relaxed_in": "r²SCAN", "starting_structure": "a calculated one from the Materials Project"}, "ground_state": {"method": "r²SCAN", "program": "our DFT code", "energy_above_hull_meV_per_atom": 0, "magnetic_order": "none"}, "notes_on_the_results": {"notes": ["Its heat of solution on Si is 0.15 eV, counted from bcc Ta (space group Im-3m). That is for the growth of the host that favours the solute most, with a chemical potential, counted from the element at 0 K, of −2.19 eV for Si, in equilibrium with solid LaRh₂ from the Materials Project and solid La₂Rh₁₂Si₇ from Alexandria. The heat would be 1.42 eV on La, 1.44 eV on Rh1 and 1.74 eV on Rh2, in the growth that favours each. So those differences needn't be site preferences. The Ta prefers the site of Si to that of La by 1.47 eV where the host is grown poorest in Si, the site of La to that of Rh1 by 0.02 eV where it is poorest in La, and the site of Si to that of Rh1 by 0.45 eV where it is poorest in Rh. At saturation the heat on Si is 1.00 eV, with chemical potentials, counted from the elements at 0 K, of −0.25 eV for Ta and −1.60 eV for Si, in equilibrium with solid LaRh₂Si (structure by analogy), solid TaRhSi from the Materials Project and solid TaRh₂ from our own calculations. That heat depends on how stable solid LaRh₂Si and solid TaRh₂ really are, for which only a predicted structure was used. The higher the heat at saturation, the less dissolves.", "With the Ta on Si, relaxing moves the nearest atoms: 6 Rh by up to 0.19 Å outwards; 1 Si by 0.01 Å outwards. The Ta ends 0.27 Å off the site, and as nearest neighbours has 6 Rh at 2.52 to 2.58 Å and 2 Si at 2.80 to 2.96 Å. By the cell's stress and the host's bulk modulus, each atom of Ta would swell the crystal by 9.0 Å³, or 55% of a mean atom's volume. For the fixed cell's strain, 0.03 eV has been taken off its energy there. The Ta has next to no moment.", "On La the Ta would change the volume by −5.3 Å³, ends 0.62 Å off the site, and has 6 Rh at 2.58 to 2.82 Å and 2 Si at 2.91 Å. On Rh1 it would change the volume by +7.0 Å³, and has 4 Si at 2.57 Å and 4 Rh at 2.83 Å. On Rh2 it would change the volume by +8.2 Å³, and has 4 Si at 2.51 to 2.54 Å and 4 Rh at 2.77 to 2.80 Å.", "No site between the atoms was calculated. Each cell was relaxed again after the Ta had been pushed 0.3 Å off its place, so that no symmetry could hold it. That gained no more than 0.02 eV. A lower form may still have been missed. Zero-point motion and the entropy of vibrations are left out.", "The remaining notes are on the crystal's structure and ground state.", "An estimate puts this formula's other structure higher. It rests on a stored DFT result in ABINIT's r²SCAN, shifted by a fit to the scale of our DFT code's r²SCAN. Only the shift depends on a structure that a learned potential relaxed."]}, "run_times": {"this_property": ["Choice of a supercell: 3 s on 16 vCPUs (AMD EPYC).", "Our DFT code, r²SCAN single point, 11 runs: from 17 s (12 atoms, 800 k-points) to 4.4 min (60 atoms, 160 k-points) on 16 vCPUs (AMD EPYC), summing to 20 min.", "Our DFT code, r²SCAN relaxation in a fixed cell, 12 runs (60 atoms, 18 k-points): from 31 s to 83 s (both of those: 6 steps) on 16 vCPUs (AMD EPYC), summing to 12 min.", "Together these used 8.6 vCPU-hours.", "Its runs, timed or not, include those on the perfect crystal, but not any shared ones behind its elements' energies and its competing phases."]}}